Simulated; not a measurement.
{"formula": "TiPdSi", "space_group": "Pnma", "property": "surface energy and work function", "of": {"face": "(2 1 0)", "termination": "Si, with Ti at 0.16 Å beneath it as cut"}, "method": {"name": "r²SCAN on a slab", "program": "dft", "known_error": "In our r²SCAN tests, work functions were 0.2 eV too low on average and up to 0.7 (37 faces of 16 crystals), and five elements' mean surface energies within 21% of measurement; compounds' are untested."}, "notes": ["The surface stress is rough: in our test on one face of a metal, it went from 0.8 to 1.9 N/m with the mesh and the thickness.", "The slab is bare and stoichiometric. A learned potential (PET-OMat) chose its cut and starting positions, from which r²SCAN relaxed it. A reconstruction may have been missed, and no other thickness was tried."], "structure": {"cell": {"a": 6.335, "b": 3.767, "c": 7.388}, "sites": [["Ti", "4c", 0.0293, 0.25, 0.1763], ["Pd", "4c", 0.1453, 0.25, 0.5622], ["Si", "4c", 0.2549, 0.25, 0.8741]], "relaxed_in": "r²SCAN", "starting_structure": "a calculated one from the Materials Project", "slab": {"atoms": 60, "thickness_A": 12.1, "surface_cell": {"a": 7.39, "b": 9.84, "gamma": 90.0}}}, "values": {"surface_energy_J_per_m2": 1.85, "work_function_eV": 4.57, "tensile_surface_stress_averaged_over_directions_N_per_m": 1.8, "outer_atoms_move_out_from_slab_middle_A": {"Si": 0.01}}, "ground_state": {"method": "r²SCAN", "program": "dft", "energy_above_hull_meV_per_atom": 0, "magnetic_order": "none"}, "notes_on_the_results": {"notes": ["The cut breaks 16.5 Ti–Pd (2.92 to 3.00 Å), 11.0 Pd–Si (2.43 to 2.52 Å), 11.0 Ti–Si (2.63 to 2.75 Å), 8.2 Ti–Ti (3.24 to 3.35 Å) and 2.7 Pd–Pd (2.79 Å) bonds per nm², for the two new faces together."]}, "run_times": {"this_property": ["The learned potential PET-OMat, first guess at the structure, which DFT may not use (12 atoms): 9 s on 4 vCPUs (Intel Xeon).", "The learned potential PET-OMat, screening and relaxations of candidate slabs, 3 runs (at most 112 atoms): from 46 s (1 face) to 4.0 min (13 faces) on 16 vCPUs, summing to 5.6 min.", "r²SCAN relaxation in a fixed cell (60 atoms, 20 k-points, cell with vacuum, 4 steps): 2.8 min on 16 vCPUs (Intel Xeon).", "r²SCAN single point, 2 runs: 3 s (12 atoms, 1,215 k-points) and 5 s (60 atoms, 48 k-points, cell with vacuum) on one H100 GPU.", "r²SCAN single point (12 atoms, 1,296 k-points): 1.9 min on 4 vCPUs (Intel Xeon Platinum 8175M).", "r²SCAN relaxation in a fixed cell, 3 runs (24 atoms, cell with vacuum): from 25 s (60 k-points, 4 steps) to 51 s (60 k-points, 5 steps) on 16 vCPUs (Intel Xeon), summing to 1.9 min.", "r²SCAN single point, 4 runs: from 23 s to 40 s (both of those: 24 atoms, 135 k-points, cell with vacuum) on 16 vCPUs, summing to 2.0 min.", "Together these used 3.4 vCPU-hours and 8 s of an H100.", "These runs were for 4 cuts of its faces together."]}}